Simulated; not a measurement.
{"formula": "K2Mn3(SO4)3(OH)2·2H2O", "space_group": "Cmc2_1", "property": "refractive index and optical absorption", "method": {"name": "r²SCAN+U by independent particles, moved to HSE06's gap, without excitons, local fields, phonons or spin–orbit coupling", "program": "dft", "known_error": "We have no test on magnets, and in our tests on 54 other crystals with direct gaps over 1.2 eV, it missed the refractive index measured below the gap by 3% on average."}, "notes": ["In a magnet one shift for all transitions is crude, and those within an ion's own shell, which colour many such crystals, are missing.", "The onsets share the error of HSE06's gap. We have no test on such salts of divalent manganese, and in our tests on ten ionic halides without moments, to which it gave 4 to 6 eV, HSE06 was 1.1 to 2.6 eV narrower than the measured band gap.", "The remaining notes are on the crystal's structure and ground state.", "In our tests on oxides of divalent Mn or Ni, the gap in r²SCAN with a U was mostly too narrow, by up to 1.8 eV.", "r²SCAN+U can choose the wrong magnetic order, or give one to a crystal that really has none."], "caution": "The crystal's structure or ground state is in some doubt; see the notes after the results.", "values": {"refractive_index_at_long_wavelengths": 1.59, "electronic_permittivity": 2.54, "refractive_index_at_589_nm": 1.61, "refractive_index_at_589_nm_by_polarisation": {"along a": 1.61, "along b": 1.6, "along c": 1.61}, "birefringence_at_long_wavelengths": 0.009, "birefringence_at_589_nm": 0.009, "abbe_number": 70, "onset_of_direct_absorption_at_1_per_μm_eV": 6.24, "onset_above_band_gap_eV": 1.15, "onset_of_direct_absorption_at_10_per_μm_eV": 8.05, "direct_absorption_at_589_nm_per_μm": 0, "efficiency_of_an_ideal_solar_cell_0.5_μm_thick_by_direct_absorption_percent": 0.0}, "structure": {"cell": {"a": 18.069, "b": 7.731, "c": 9.936}, "sites": [["K", "8b", 0.1924, 0.0452, 0], ["Mn", "4a", 0, 0.1949, 0.2662], ["Mn", "8b", 0.0888, 0.4643, 0.5504], ["H", "4a", 0, 0.1956, 0.5185], ["H", "4a", 0, 0.4748, 0.7653], ["H", "8b", 0.091, 0.1708, 0.7104], ["H", "8b", 0.17, 0.2538, 0.7166], ["S", "4a", 0, 0.1839, 0.9391], ["S", "8b", 0.1786, 0.3002, 0.276], ["O", "4a", 0, 0.0651, 0.056], ["O", "4a", 0, 0.0835, 0.8109], ["O", "4a", 0, 0.3023, 0.4672], ["O", "4a", 0, 0.4528, 0.1861], ["O", "8b", 0.0672, 0.2928, 0.9404], ["O", "8b", 0.1217, 0.1609, 0.2683], ["O", "8b", 0.1281, 0.2289, 0.6558], ["O", "8b", 0.1605, 0.4224, 0.385], ["O", "8b", 0.1818, 0.3922, 0.1446], ["O", "8b", 0.2508, 0.2199, 0.3051]], "relaxed_in": "r²SCAN+U (U = 1.7 eV on Mn)", "starting_structure": "a calculated one from the Materials Project"}, "ground_state": {"method": "r²SCAN+U", "program": "dft", "energy_above_hull_meV_per_atom": 0, "magnetic_order": "ferrimagnetic", "kind_of_order_is_decided_in_this_method": false}, "notes_on_the_results": {"notes": ["Every transition is moved up by 1.09 eV, which makes the least direct gap 5.10 eV, as in HSE06. That is also its band gap, to within 0.02 eV.", "The transition across r²SCAN+U's least direct gap, at Γ, is forbidden or nearly so: its Kane energy 2|p|²/m is under 0.01 eV. The first transition at that point whose mean Kane energy is 1 eV or more lies 2.99 eV higher.", "Direct absorption that is under 1 per μm, but can still matter in a thick piece, begins at the least direct gap of 5.10 eV.", "Some polarisation reaches 1 per μm at 6.07 eV, and at 6.45 eV all of them do, a spread of 0.38 eV. By axis, it is first reached at 6.45 eV along a, 6.07 eV along b and 6.20 eV along c. In between, the strongest absorption falls back to 0.89 per μm, at 6.15 eV.", "Up to 12 eV, the mean ε₂, smoothed by 0.1 eV, has a peak of 2.8 at 11.3 eV.", "The remaining notes are on the crystal's structure and ground state.", "The magnetic order is undecided, since the lowest states are too close to rank with confidence.", "The gap depends on the order: in r²SCAN+U and on the same k-points, another state, with opposed spins and no net moment, has a gap that is 0.05 eV wider."]}, "run_times": {"this_property": ["HSE06 single point with band energies (60 atoms, 10 k-points, bands at 4 k-points, spin-polarised): 86 s on 32 vCPUs (AMD EPYC).", "r²SCAN+U single point with independent-particle optics (60 atoms, 72 k-points, 36-point k-mesh for the optics, 376 bands, k·p interpolation between the k-points, spin-polarised): 3.2 min on 16 vCPUs (AMD EPYC).", "r²SCAN+U single point with independent-particle optics (60 atoms, 72 k-points, 1 k-point for the optics, 126 empty bands, spin-polarised): 3.4 min on 16 vCPUs (AMD EPYC).", "Together these used 2.5 vCPU-hours."]}}